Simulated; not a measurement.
{"formula": "Sc3RuRh2Ge3", "space_group": "Amm2", "property": "orbital make-up of the electronic states", "method": {"name": "r²SCAN, with Löwdin's projections of the states", "program": "our DFT code", "known_error": "In our tests on 61 crystals, our DFT code and VASP agreed within 0.05 eV on a centre and 1 point on a share nine times in ten, but another choice of orbitals often changes a share by 10 to 60% of itself, and typically moves a centre by 0.1 eV, or by 0.3 for an early metal's d and 0.7 for a metal's p."}, "notes": ["Our DFT code projects the states on free atoms' orbitals, made orthogonal by Löwdin's method, and our own script averages over energy, so counts and shares are approximate.", "A shell's centre is the mean energy of the middle 80% of its filled states, over all its element's atoms, and its marks are the means around their 10% and 90% points. Its count includes its share of the bonds, so a formally empty shell has one too.", "Energies are from the Fermi level, and states are counted down to −12 eV, or −17 for Sc 3d, Ge 4s and Ge 4p. A shell may have gaps between its marks, so its centre is a mean and needn't be a level. Weight in a distant band can pull a mark far out, and the centre too.", "Densities of states are of both spins, and are converged to about 5%, except beside narrow peaks and in dips. Those at the Fermi level are averaged over about 0.1 eV, so beside a steep edge they take in its tail.", "The rest of the states lies in shells that aren't named, such as most elements' outer s, or in no orbital, as between the atoms. Most metals' empty p shells aren't projected on, so their neighbours' counts and shares take in part of that weight.", "The d shell of Sc is wide enough to take in part of the neighbours' states, so its weight in the filled states and at the Fermi level can be too high."], "values": {"filled_shells": {"Sc 3d": {"electrons_per_atom": 1.8, "centre_eV": -2.16, "lower_mark_eV": -6.3, "upper_mark_eV": -0.4}, "Ru 4d": {"electrons_per_atom": 7.5, "centre_eV": -2.29, "lower_mark_eV": -4.5, "upper_mark_eV": -0.8}, "Rh 4d": {"electrons_per_atom": 8.3, "centre_eV": -2.77, "lower_mark_eV": -4.7, "upper_mark_eV": -1.2}, "Ge 4s": {"electrons_per_atom": 1.4, "centre_eV": -9.29, "lower_mark_eV": -10.2, "upper_mark_eV": -5.8}, "Ge 4p": {"electrons_per_atom": 3.1, "centre_eV": -3.19, "lower_mark_eV": -5.2, "upper_mark_eV": -0.8}}, "states_at_the_fermi_level_per_eV_per_atom": 0.36, "mean_states_per_eV_per_atom_in_ranges_from_the_fermi_level": {"−1.5 to 0 eV": 0.66, "−0.3 to 0 eV": 0.42, "0 to 0.3 eV": 0.35, "0 to 1.5 eV": 0.53}, "shares_at_the_fermi_level_percent": {"Sc 3d": 34, "Ge 4p": 22, "Rh 4d": 19, "Ru 4d": 18, "Ge 4s": 1, "the rest": 5}, "states_at_the_fermi_level_per_eV_per_atom_of_its_element": {"Sc 3d": 0.38, "Ru 4d": 0.59, "Rh 4d": 0.32, "Ge 4s": 0.015, "Ge 4p": 0.24}}, "structure": {"cell": {"a": 3.73, "b": 11.643, "c": 6.771}, "sites": [["Sc", "2a", 0, 0, 0], ["Sc", "4d", 0, 0.2057, 0.3757], ["Ru", "2b", 0.5, 0, 0.341], ["Rh", "4e", 0.5, 0.123, 0.7075], ["Ge", "2a", 0, 0, 0.5847], ["Ge", "4e", 0.5, 0.1667, 0.084]], "relaxed_in": "r²SCAN", "starting_structure": "a calculated one from the Open Quantum Materials Database"}, "ground_state": {"method": "r²SCAN", "program": "our DFT code", "energy_above_hull_meV_per_atom": 3, "magnetic_order": "none"}, "notes_on_the_results": {"notes": ["Within 1.5 eV of the Fermi level the density of states, per eV and atom and averaged over about 0.1 eV, is highest (0.91) at −0.90 eV. Within 1.5 eV of the Fermi level it is lowest (0.28) at the upper end of that range."]}, "run_times": {"this_property": ["Our DFT code, r²SCAN single point with density of states (9 atoms, 360 k-points, 2,178-point k-mesh for the density of states): 44 s on 16 vCPUs (AMD EPYC)."]}}